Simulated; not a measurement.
{"formula": "HgZr(AsO4)2", "space_group": "C2/m", "property": "spin–orbit splittings at the band edges", "method": {"name": "r²SCAN with spin–orbit coupling", "program": "dft", "known_error": "In our tests on 11 semiconductors with no atom heavier than tellurium, r²SCAN's split-off energies were typically 5% under the measured ones (in Carrier and Wei, arXiv:cond-mat/0403409), while its gaps are usually too narrow, and its spin splittings have had only one test against measurement (Sakano et al., arXiv:1205.3005)."}, "notes": ["The bands, and so the gap, were made self-consistent with spin–orbit coupling, with no atom moved.", "The crystal has an inversion, which with time reversal keeps every level twofold, so no band's spins are split.", "Coordinates of k are in the reciprocal axes of the conventional cell.", "The remaining notes are on the crystal's structure and ground state.", "The gap in r²SCAN is typically 20 to 30% too narrow, by our tests."], "structure": {"cell": {"a": 8.936, "b": 5.674, "c": 7.616, "beta": 99.95}, "sites": [["Hg", "2a", 0, 0, 0], ["Zr", "2c", 0, 0, 0.5], ["As", "4i", 0.3253, 0, 0.2772], ["O", "4i", 0.2105, 0, 0.4292], ["O", "4i", 0.2292, 0, 0.0656], ["O", "8j", 0.0629, 0.259, 0.6964]], "relaxed_in": "r²SCAN", "starting_structure": "a calculated one, made by putting other elements into a structure from the Materials Project or the Crystallography Open Database and relaxing it with the learned potential PET-OMat"}, "values": {"r²SCAN_gap_without_the_coupling_eV": 3.43, "r²SCAN_gap_with_the_coupling_eV": 3.43, "valence_top_at": "zone-boundary point k = (1, 0, 0)", "conduction_bottom_at": "Γ", "valence_spin_splitting_meV": 0, "valence_spin_splitting_coefficient_α_eV_Å": 0, "conduction_spin_splitting_meV": 0, "conduction_spin_splitting_coefficient_α_eV_Å": 0}, "ground_state": {"method": "r²SCAN", "program": "dft", "energy_above_hull_meV_per_atom": 0, "magnetic_order": "none"}, "notes_on_the_results": {"notes": ["Without the coupling, neither edge is a threefold level that lies clear of the other bands, so no split-off energy is given."]}, "run_times": {"this_property": ["r²SCAN+SOC single point with band energies (12 atoms, 48 k-points, with a search for the band edges over many further k-points): 10 s on 16 vCPUs (AMD EPYC)."]}}